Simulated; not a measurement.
{"formula": "LaSc3(BO3)4", "space_group": "R32", "property": "electronic permittivity and Born charges", "method": {"name": "HSE06 perturbation theory, with the ions held, on the structure from r²SCAN", "program": "dft", "known_error": "In our tests of HSE06 on 19 crystals without moments, the electronic permittivity was typically 2% from the measured one, and at worst 35% too low."}, "notes": ["The indices and the reflectance, at normal incidence, hold well below the gap and above the vibrations, and the polarisability is by Clausius and Mossotti's relation. A single permittivity is a mean over directions, and the single index and the reflectance follow from the mean electronic permittivity. The principal indices are listed lowest first, and the birefringence is their spread.", "Tensors have x along a and y in the plane of a and b, and a Born tensor is that of the atom at its site's listed position, with a row for each direction of the field. An element's sites are numbered in the structure's order.", "The structure's stability wasn't tested in HSE06.", "The remaining notes are on the crystal's structure and ground state.", "The gap in r²SCAN is typically 20 to 30% too narrow, by our tests."], "values": {"electronic_permittivity": 3.29, "refractive_index": 1.81, "principal_refractive_indices": [1.759, 1.841, 1.841], "birefringence": 0.083, "reflectance_below_the_gap": 0.084, "electronic_polarisability_Å3_per_formula_unit": 23.0, "electronic_permittivity_tensor": [[3.39, 0, 0], [0, 3.39, 0], [0, 0, 3.09]], "born_charges_e": [{"site": "La", "mean": 4.1, "tensor": [[4.11, 0, 0], [0, 4.11, 0], [0, 0, 4.07]]}, {"site": "Sc", "mean": 3.86, "tensor": [[3.78, 0, 0], [0, 3.78, 0.1], [0, 0.07, 4.03]]}, {"site": "B1", "mean": 2.44, "tensor": [[3.29, 0, 0], [0, 3.29, 0], [0, 0, 0.76]]}, {"site": "B2", "mean": 2.34, "tensor": [[2.98, 0, 0], [0, 3.17, 0.2], [0, 0.19, 0.89]]}, {"site": "O1", "mean": -2.09, "tensor": [[-3.06, 0, 0], [0, -1.58, -0.51], [0, -0.47, -1.64]]}, {"site": "O2", "mean": -2.1, "tensor": [[-2.96, 0, 0], [0, -1.72, -0.32], [0, -0.34, -1.61]]}, {"site": "O3", "mean": -2.1, "tensor": [[-2.15, -0.48, -0.68], [-0.52, -2.51, 0], [-0.64, 0.03, -1.64]]}]}, "measured": ["Measured on LaSc3(BO3)4 (phase not stated): refractive index 1.828 (single crystal, at 1000 nm, along x).", "Measured on LaSc3(BO3)4 (phase not stated): refractive index 1.8272 (single crystal, at 1000 nm, along y)."], "structure": {"cell": {"a": 9.836, "c": 7.971}, "sites": [["La", "3a", 0, 0, 0], ["Sc", "9d", 0.4513, 0, 0], ["B", "3b", 0, 0, 0.5], ["B", "9e", 0.5508, 0, 0.5], ["O", "9e", 0.1403, 0, 0.5], ["O", "9e", 0.4106, 0, 0.5], ["O", "18f", 0.0208, 0.8075, 0.1824]], "relaxed_in": "r²SCAN", "starting_structure": "a calculated one from the Materials Project"}, "ground_state": {"method": "r²SCAN", "program": "dft", "energy_above_hull_meV_per_atom": 0, "magnetic_order": "none"}, "run_times": {"this_property": ["HSE06 single point (20 atoms, 3×3×3 k-mesh): 12 s on 16 vCPUs (AMD EPYC).", "HSE06 DFPT permittivity and Born charges with their ground state (20 atoms, 3×3×3 k-mesh): 2.8 min on 16 vCPUs (AMD EPYC).", "Together these used 49 vCPU-minutes."]}}